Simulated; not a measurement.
{"formula": "InN", "space_group": "F-43m", "property": "doping limits", "method": {"name": "r²SCAN supercells of the charged native defects, at one k-point, corrected for their size, and set against HSE06's band edges", "program": "VASP 6.6.1, with our DFT code for the band edges and the permittivity, and pydefect 0.10.1 for the correction", "known_error": "Where two crystals' limits differed by 0.75 eV or more, the one with the lower value had reached the higher measured carrier density in 26 of 26 p-type pairs, mostly against three oxides, and 36 of 47 n-type ones, and in wide gaps the limits can be too hopeful by 0.7 eV or more."}, "notes": ["A limit is the Fermi level at which the first of these native defects costs nothing, and says nothing of whether a dopant dissolves or is shallow."], "caution": "The crystal's structure or ground state is in some doubt; see the notes after the results.", "structure": {"cell": {"a": 4.999}, "sites": [["In", "4a", 0, 0, 0], ["N", "4c", 0.25, 0.25, 0.25]], "relaxed_in": "r²SCAN", "starting_structure": "a calculated one from the Open Quantum Materials Database"}, "values": {"host_band_gap_eV": 0.47, "p_type_limit_above_valence_band_eV": 0.08, "n_type_limit_below_conduction_band_eV": -3.11, "growth_for_these_limits": "the one that needs the least gas"}, "ground_state": {"method": "r²SCAN", "program": "our DFT code", "energy_above_hull_meV_per_atom": 13, "magnetic_order": "none"}, "notes_on_the_results": {"notes": ["The limits are from vacancies of In and N; interstitial In and N; the antisites N on In and In on N. Net charges are in brackets, with any spin. With its electrons paired, each is taken at its usual charges, or, if it has none, at growing charges of both signs, up to one that is too great for it, and beyond 4 only as far as its ions' full charges lead. Unpaired electrons are tried where one of those states has a level for them. A listed state needn't be the defect's stable one anywhere in the gap, and at a high charge may include carriers that the host traps beside it. The supercell has 54 atoms, and its images lie 10.6 Å apart. There, at one mean-value k-point, away from Γ, VASP relaxed 75 defect structures with PBEsol, and then, with r²SCAN, each defect's best at each charge that it held. A relaxation stops, often at its first step in the second functional, once it is predicted to gain under 4 meV more in the first or 8 meV in the second, and that gain is counted. One that runs out of steps may have up to 50 meV left. The size correction (after Kumagai and Oba) uses a static permittivity of 12.7, from our DFT code's perturbation theory with r²SCAN. That functional gives this crystal next to no gap, so the permittivity is a rough one, from a coarse k-mesh that avoids the points of high symmetry, and with the response to a field in HSE06.", "Aligned by the mean electrostatic potential, HSE06's valence-band top lies 0.46 eV below r²SCAN's, and its conduction-band bottom level with r²SCAN's, whose gap is 0.00 eV with the supercell's settings. Since its bands meet or nearly do, r²SCAN's edges needn't be the same states as HSE06's, so whatever rests on them is rough. The chemical potentials are bounded by the crystal's competing phases, calculated in our DFT code with r²SCAN at 0 K, and by N₂ at 1000 K and 1 bar, with free energies from CODATA and the NIST-JANAF tables. Any lower form of its own formula is ignored.", "p-type limit: 0.08 eV, counted from the valence-band top into the gap. With the Fermi level there, the N vacancy (+) costs nothing. By HSE06's edges that is too near the edge to tell whether p-type doping is hindered. This is with chemical potentials, counted from the elements at 0 K, of 0.00 eV for In and −0.17 eV for N, in equilibrium with elemental In. By these energies the crystal can't form from N₂ at 1000 K and 1 bar (−1.03 eV for N), so the growth that needs the least of that gas is taken, whether or not it is the best. For p-type doping it is usually the worst.", "In that growth, with the Fermi level at the valence-band top, the formation energies, in the order in which the donors would pin it, are −0.08 eV for the N vacancy (+), 1.08 eV for In on N (4+), 1.24 eV for interstitial In (3+), 1.88 eV for In on N (3+, spin 1/2), 1.95 eV for interstitial N (3+), 1.75 eV for interstitial N (2+, spin 1/2), 2.90 eV for In on N (2+), 4.61 eV for N on In (3+, spin 1/2), 2.18 eV for interstitial N (+, spin 1), 4.90 eV for N on In (2+) and 6.16 eV for N on In (+, spin 1/2). Where a defect costs more at a greater charge, by these energies it never takes that charge with the Fermi level in the gap. Around the N vacancy (+), its 4 nearest In (at first 2.16 Å away) move by under 0.05 Å on average.", "n-type limit: −3.11 eV, counted from the conduction-band bottom into the gap, and so inside the band. Only with the Fermi level there would the N vacancy (−) cost nothing. This is in the same growth.", "In that growth, with the Fermi level at the conduction-band bottom, the formation energies, in the order in which the acceptors would pin it, are 3.11 eV for the N vacancy (−), 9.67 eV for the In vacancy (3−), 14.55 eV for N on In (4−), 11.08 eV for interstitial N (3−), 8.19 eV for the In vacancy (2−, spin 1/2), 8.75 eV for interstitial N (2−, spin 1/2), 9.24 eV for In on N (2−), 9.64 eV for N on In (2−), 6.10 eV for interstitial N (−), 7.11 eV for In on N (−, spin 1/2) and 8.07 eV for N on In (−, spin 1/2). Where a defect costs more at a greater charge, by these energies it never takes that charge with the Fermi level in the gap. Around the N vacancy (−), its 4 nearest In (at first 2.16 Å away) move about 0.05 Å inwards.", "The N vacancy (3+), the N vacancy (2+), N on In (4+), In on N (6+) and In on N (5+) are left out, since each doesn't hold that charge here, and takes electrons from the valence band or from distant atoms. Interstitial In (+), the N vacancy (3−), the N vacancy (2−), N on In (6−), N on In (3−), N on In (5−), In on N (4−) and In on N (3−) are left out, since each doesn't hold that charge here, and gives electrons to the conduction band or to distant atoms. Whether a defect holds a charge was tested only in PBEsol or r²SCAN, so a state that is left out might be held with the Fermi level between r²SCAN's band edge and HSE06's. The p-type limit lies beyond r²SCAN's own band edge, so such a state could pin the Fermi level sooner. A hole or an electron in a wide orbital that is made of a band's own states is taken to move with that band's edge from r²SCAN to HSE06. The formation energies above include that change, which is 0.01 eV for In on N (2+), 0.01 eV for the N vacancy (−), 0.01 eV for N on In (2−), 0.02 eV for N on In (4−), 0.01 eV for In on N (2−) and 0.01 eV for In on N (−, spin 1/2). Far inside a band, a charge state that wasn't calculated can form first. So may one that the defect doesn't hold at the band's edge. Such a limit can therefore be too hopeful, by up to about 1 eV.", "The remaining notes are on the crystal's structure and ground state.", "The crystal lies 13 meV per atom above another structure of this formula, a measured one (COD 1010169) in space group P6_3mc.", "The ground state's bands, in r²SCAN, touch or overlap only slightly, and that functional can close a real gap."]}, "run_times": {"this_property": ["Our DFT code, r²SCAN single point, 2 runs (2 atoms): 3 s (7×7×7 k-mesh) and 6 s (19×19×19 k-mesh) on 4 vCPUs (AMD EPYC).", "Our DFT code, HSE06 single point (2 atoms, 8×8×8 k-mesh): 4 s on 16 vCPUs (AMD EPYC).", "Our DFT code, HSE06 single point with band energies (2 atoms, 8×8×8 k-mesh, bands at 2 k-points): 9 s on 16 vCPUs (AMD EPYC).", "Our DFT code, r²SCAN single point with band energies (2 atoms, 8×8×8 k-mesh, bands at 4 k-points): 4 s on 4 vCPUs (AMD EPYC).", "Our DFT code, r²SCAN DFPT permittivity and Born charges with their ground state, stopped by an error (2 atoms, 6×6×6 k-mesh): 2 s on 16 vCPUs (AMD EPYC).", "Our DFT code, HSE06 DFPT permittivity and Born charges with their ground state (2 atoms, 6×6×6 k-mesh): 2.7 min on 16 vCPUs (Intel Xeon).", "Our DFT code, r²SCAN DFPT Γ-point phonons with their ground state (2 atoms, 6×6×6 k-mesh): 13 s on 4 vCPUs (AMD EPYC).", "pydefect, finite-size charge corrections, 99 runs: 2 to 4 s each on 4 vCPUs (AMD EPYC), summing to 4.5 min.", "Its runs, timed or not, include those on the perfect crystal, and any on an element, but not those behind its hull of competing phases."]}}